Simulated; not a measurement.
{"formula": "MnFeF5·2H2O", "space_group": "Imma", "property": "Bader charges", "method": {"name": "r²SCAN+U (U = 1.7 eV on Mn and 2.5 eV on Fe), with Bader's analysis of the density", "program": "our DFT code", "known_error": "In our tests on over 100 crystals, our DFT code's and VASP's mean charges of an element differed by 0.01 e in the median, and by about 0.3 e at most, in perchlorates, where our DFT code's match a calculation with all the electrons."}, "notes": ["A Bader charge is not an oxidation state: in a salt it's usually smaller, and in an alloy it also counts how the atoms share the space.", "Our own script averages the atoms' charges, and gives any maximum of the density on a bond between two like atoms of a non-metal or metalloid to those atoms.", "The remaining notes are on the crystal's structure and ground state.", "In our tests on five chlorides and bromides, the gap in r²SCAN with a U was up to 1.5 eV too narrow. We have tested no fluoride, whose gap may be several eV too narrow.", "r²SCAN+U can choose the wrong magnetic order, or give one to a crystal that really has none."], "caution": "The crystal's structure or ground state is in some doubt; see the notes after the results.", "values": {"mean_charges_e": {"Mn": 1.69, "Fe": 2.14, "O": -1.26, "H": 0.64, "F": -0.78}, "mean_basin_volumes_Å3": {"Mn": 9.9, "Fe": 7.2, "O": 17.9, "H": 1.9, "F": 14.6}}, "structure": {"cell": {"a": 7.58, "b": 10.953, "c": 6.614}, "sites": [["Mn", "4a", 0, 0, 0], ["Fe", "4c", 0.25, 0.25, 0.25], ["O", "8h", 0, 0.0678, 0.6948], ["H", "16j", 0.1024, 0.0897, 0.6142], ["F", "4e", 0, 0.25, 0.3269], ["F", "16j", 0.2085, 0.1243, 0.0504]], "relaxed_in": "r²SCAN+U (U = 1.7 eV on Mn and 2.5 eV on Fe)", "starting_structure": "a measured one from the Crystallography Open Database"}, "ground_state": {"method": "r²SCAN+U", "program": "our DFT code", "energy_above_hull_meV_per_atom": 0, "magnetic_order": "ferrimagnetic"}, "notes_on_the_results": {"notes": ["The basins leave out 3% of the cell, where the density is under 0.001 electrons per bohr³.", "The remaining notes are on the crystal's structure and ground state.", "A non-collinear magnetic order, of which none was calculated, is likely to be lower."]}, "run_times": {"this_property": ["Our DFT code, r²SCAN+U single point with Bader charges (26 atoms, 144 k-points, spin-polarised): 25 s on 16 vCPUs (AMD EPYC)."]}}